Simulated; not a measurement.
{"formula": "CsBi3Se5", "space_group": "Pnma", "property": "the gap in a hybrid whose share of exact exchange follows the crystal's screening", "method": {"name": "a dielectric-dependent hybrid, starting from the crystal as relaxed in r²SCAN+rVV10", "program": "dft", "run_in": "DD-r²SCANH with r²SCAN's spin–orbit coupling", "in_general": "DD-r²SCANH is r²SCAN with a share 1/ε∞ of exact exchange at every range. Elements beyond Ni bring spin–orbit coupling, except beside some lanthanides. Zero-point motion, narrowing wide gaps by up to 1 eV, is omitted. Allowing for both, over 39 solids (Riemelmoser et al., 2026, Nat. Commun. 17, 8323) its mean error was 0.1 eV for gaps under 4.5 eV and 0.4 above. HSE06 rivals it only below 2 eV. The DFT code gives the permittivity and the levels, and our own scripts find the band edges among them.", "caveats": ["This hybrid has no fitted number, but its authors chose r²SCAN as its base by agreement with measured band gaps, and this crystal may have been among those compared."]}, "caution": "Some of these results are doubtful; see the notes after them.", "structure": {"cell": {"a": 22.584, "b": 4.148, "c": 12.421}, "sites": [["Cs", "4c", 0.2124, 0.25, 0.0108], ["Bi", "4c", 0.0252, 0.25, 0.1369], ["Bi", "4c", 0.1237, 0.25, 0.6968], ["Bi", "4c", 0.4254, 0.25, 0.9078], ["Se", "4c", 0.0623, 0.25, 0.9151], ["Se", "4c", 0.1558, 0.25, 0.4733], ["Se", "4c", 0.3004, 0.25, 0.2541], ["Se", "4c", 0.387, 0.25, 0.695], ["Se", "4c", 0.4805, 0.25, 0.1392]], "relaxed_in": "r²SCAN+rVV10", "starting_structure": "a measured one from the Crystallography Open Database"}, "values": {"band_gap_by_DD-r²SCANH_in_eV": 1.07, "excess_of_the_least_direct_gap_over_the_band_gap_by_DD-r²SCANH_in_eV": null, "electronic_permittivity_by_r²SCAN": 10.53}, "notes_on_the_results": {"notes": ["The DFT code calculated the crystal as relaxed in r²SCAN+rVV10, with no atom moved, in the dielectric-dependent hybrid DD-r²SCANH, which here is r²SCAN with 9.5% exact exchange at every range.", "That share is the inverse of the electronic permittivity, which by perturbation theory in r²SCAN is 10.5, the mean of the principal values 6.4, 11.8 and 13.4. One share is a rough description of screening that differs so much by direction.", "Band gap in DD-r²SCANH, with r²SCAN's change from spin–orbit coupling: 1.07 eV. Without the coupling the band gap is 1.62 eV, indirect, from a point near k = (0, 0.17, 0.24) to the zone-boundary point k = (0, 0, 0.5). At their nearest, the two edges' k-points lie 0.30 Å⁻¹ apart. The least direct gap is 1.75 eV, at the zone-boundary point k = (0.5, 0, 0.5). Here k is in the reciprocal axes of the conventional cell.", "The hybrid's own run with the coupling didn't finish, so the change that the coupling makes is r²SCAN's. Where that change is large, the gap may be up to 0.2 eV too wide. Whether it is direct with the coupling isn't known."], "on_the_method": {"caveats": ["The hybrid's own run with the coupling didn't finish, so the change that the coupling makes is r²SCAN's. Where that change is large, the gap may be up to 0.2 eV too wide."]}}, "run_times": {"this_calculation": ["r²SCAN DFPT permittivity and Born charges with their ground state (36 atoms, 20 k-points, 80-point k-mesh for the density and further k-points of its own for the field's response): 15 min on 16 vCPUs (AMD EPYC).", "r²SCAN-based global hybrid single point with band energies (36 atoms, 6 k-points, bands at 8 k-points): 19 min on 32 vCPUs (Intel Xeon).", "r²SCAN+SOC single point with band energies (36 atoms, 8 k-points, with a search for the band edges over many further k-points): 76 s on 16 vCPUs (AMD EPYC).", "The DFT code, check of an input that wasn't run, unfinished: 28 s on 32 vCPUs (AMD EPYC).", "r²SCAN single point (36 atoms, 10 k-points): 27 s on 4 vCPUs (AMD EPYC).", "r²SCAN single point (36 atoms, 42 k-points): 28 s on 16 vCPUs (AMD EPYC).", "r²SCAN single point with band energies, 6 runs (36 atoms, 10 k-points): from 14 s (bands at 6 k-points) to 98 s (bands at 50 k-points) on 16 vCPUs, summing to 5.2 min.", "Together these used 16 vCPU-hours."]}}